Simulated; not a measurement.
{"formula": "Ba2PtAu", "space_group": "Fm-3m", "property": "orbital make-up of the electronic states", "method": {"name": "r²SCAN, with Löwdin's projections of the states", "program": "our DFT code", "known_error": "In our tests on 61 crystals, our DFT code and VASP agreed within 0.05 eV on a centre and 1 point on a share nine times in ten, but another choice of orbitals often changes a share by 10 to 60% of itself, and typically moves a centre by 0.1 eV, or by 0.3 for an early metal's d and 0.7 for a metal's p."}, "notes": ["Our DFT code projects the states on free atoms' orbitals, made orthogonal by Löwdin's method, and our own script averages over energy, so counts and shares are approximate.", "A shell's centre is the mean energy of the middle 80% of its filled states, over all its element's atoms, and its marks are the means around their 10% and 90% points. Its count includes its share of the bonds, so a formally empty shell has one too.", "Energies are from the Fermi level, and states are counted down to −12 eV, or −17 for Ba 5p. A shell may have gaps between its marks, so its centre is a mean and needn't be a level. Weight in a distant band can pull a mark far out, and the centre too.", "Densities of states are of both spins, and are converged to about 5%, except beside narrow peaks and in dips. Those at the Fermi level are averaged over about 0.1 eV, so beside a steep edge they take in its tail.", "The rest of the states lies in shells that aren't named, such as most elements' outer s, or in no orbital, as between the atoms. Most metals' empty p shells aren't projected on, so their neighbours' counts and shares take in part of that weight.", "The empty d shell of Ba is projected on for the shares, and not for the counts.", "The d shell of Ba is wide enough to take in part of the neighbours' states, so its weight at the Fermi level can be too high.", "These states are calculated without spin–orbit coupling, which would split Au 5d, Ba 5p and Pt 5d."], "caution": "The crystal's structure or ground state is in some doubt; see the notes after the results.", "values": {"filled_shells": {"Ba 5p": {"electrons_per_atom": 6.0, "centre_eV": -14.15, "lower_mark_eV": -14.6, "upper_mark_eV": -13.7}, "Pt 5d": {"electrons_per_atom": 9.5, "centre_eV": -2.56, "lower_mark_eV": -2.9, "upper_mark_eV": -2.2}, "Au 5d": {"electrons_per_atom": 9.8, "centre_eV": -4.78, "lower_mark_eV": -4.9, "upper_mark_eV": -4.5}}, "states_at_the_fermi_level_per_eV_per_atom": 0.47, "mean_states_per_eV_per_atom_in_ranges_from_the_fermi_level": {"−1.5 to 0 eV": 0.17, "−0.3 to 0 eV": 0.39, "0 to 0.3 eV": 0.61, "0 to 1.5 eV": 0.71}, "shares_at_the_fermi_level_percent": {"Ba 5d": 65, "Pt 5d": 5, "Au 5d": 2, "the rest": 27}, "states_at_the_fermi_level_per_eV_per_atom_of_its_element": {"Ba 5d": 0.61, "Pt 5d": 0.1, "Au 5d": 0.032}}, "structure": {"cell": {"a": 7.795}, "sites": [["Ba", "8c", 0.25, 0.25, 0.25], ["Pt", "4a", 0, 0, 0], ["Au", "4b", 0.5, 0.5, 0.5]], "relaxed_in": "r²SCAN", "starting_structure": "a calculated one from the Alexandria database"}, "ground_state": {"method": "r²SCAN", "program": "our DFT code", "energy_above_hull_meV_per_atom": 43, "magnetic_order": "none"}, "notes_on_the_results": {"notes": ["Within 1.5 eV of the Fermi level the density of states, per eV and atom and averaged over about 0.1 eV, is highest (0.93) at the upper end of that range. Unaveraged, it is under 0.002, as in a gap or a very light band, from about −1.53 to −1.33 eV.", "The remaining notes are on the crystal's structure and ground state.", "Another structure of this formula, one from the Materials Project in space group Pmc2_1, lies 34 meV per atom below the crystal."]}, "run_times": {"this_property": ["Our DFT code, r²SCAN single point with density of states, 2 runs (4 atoms, 8×8×8 k-mesh, 15×15×15 k-mesh for the density of states): 17 to 19 s each on 4 vCPUs (Intel Xeon).", "Of these, the runs added for the analysis of the shells (methods run: r²SCAN) used 76 vCPU-seconds.", "Of these, the runs added for the analysis of the Fermi level (methods run: r²SCAN) used 68 vCPU-seconds.", "A calculation may also rest on runs that weren't added for it."]}}